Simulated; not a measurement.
{"formula": "Sc4RhAl3", "space_group": "P4/mmm", "property": "electric field gradients and quadrupole couplings", "method": {"name": "r²SCAN", "program": "dft", "known_error": "In our tests on 74 crystals, 83 quadrupole couplings of various elements lay typically 10% from the measured ones, and within 25% four times in five, though small ones can be far off."}, "notes": ["The gradients are for atoms at rest. Vzz is the tensor's principal value of largest size. A coupling is the size of eQVzz/h, for the isotope's tabulated quadrupole moment Q (Stone, IAEA, INDC(NDS)-0833, 2021). A site's number counts its element's sites in the structure's order."], "caution": "Some of these results are doubtful; see the notes after them.", "structure": {"cell": {"a": 3.336, "c": 13.323}, "sites": [["Sc", "2g", 0, 0, 0.1133], ["Sc", "2g", 0, 0, 0.3706], ["Rh", "1c", 0.5, 0.5, 0], ["Al", "1d", 0.5, 0.5, 0.5], ["Al", "2h", 0.5, 0.5, 0.2415]], "relaxed_in": "r²SCAN", "starting_structure": "a calculated one from the Alexandria database"}, "values": {"sites": {"Sc1": {"Vzz_1e21_V_per_m2": 0.89, "asymmetry": 0.0, "isotope": "45Sc", "quadrupole_coupling_size_MHz": 4.71, "highest_NQR_line_MHz": 1.01}, "Sc2": {"Vzz_1e21_V_per_m2": 0.0}, "Rh": {"Vzz_1e21_V_per_m2": -4.18, "asymmetry": 0.0}, "Al1": {"Vzz_1e21_V_per_m2": -0.22, "asymmetry": 0.0, "Vzz_axis": "along c", "isotope": "27Al", "quadrupole_coupling_size_MHz": 0.791, "highest_NQR_line_MHz": 0.237}, "Al2": {"Vzz_1e21_V_per_m2": -0.07, "asymmetry": 0.0, "Vzz_axis": "along c (towards a neighbouring Rh)", "isotope": "27Al", "quadrupole_coupling_size_MHz": 0.25, "highest_NQR_line_MHz": 0.075}}}, "ground_state": {"method": "r²SCAN", "program": "dft", "energy_above_hull_meV_per_atom": 28, "magnetic_order": "none"}, "notes_on_the_results": {"notes": ["At Al2, a coarser mesh of k-points changes the gradient by 8%.", "By Löwdin's projections, Al1's p orbital along the axis of Vzz holds 0.85 electrons, and the two across it 0.83 each on average; Al2's p orbital along the axis of Vzz holds 0.89 electrons, and the two across it 0.84 each on average. These counts move charge from anions to cations, so they compare only between sites with like neighbours, and to about 0.03 electron. In our tests an imbalance of under 0.2 electron followed the gradient poorly.", "At Sc2, Vzz is under 0.005 in size, and is counted as zero.", "At Sc1 and Rh, a coarser mesh of k-points may change the gradient by up to a quarter, or by 0.04 × 10²¹ V/m² where it is small."]}, "run_times": {"this_property": ["r²SCAN single point with electric field gradients (8 atoms, 2,592 k-points): 11 s on 16 vCPUs (AMD EPYC).", "r²SCAN single point with electric field gradients (8 atoms, 1,350 k-points): 24 s on 4 vCPUs (AMD EPYC).", "r²SCAN single point (8 atoms, 576 k-points): 12 s on 4 vCPUs (AMD EPYC).", "Together these used 5.3 vCPU-minutes."]}}